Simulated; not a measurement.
{"material": "amorphous La₇₁Zr₂₉ oxide", "nominal_atomic_percent": {"La": 26.84, "O": 62.19, "Zr": 10.96}, "how_its_cells_were_made": "The learned potential PET-MAD-S 1.6 cooled 6 melts of about 100 atoms (starting temperature 4000 to 4400 K) at 89 to 97 K/ps, with its pressure corrected to DFT's, to 45% of their starting temperature, and then to 300 K in a few ps. VASP, in r²SCAN+rVV10 without spin, then relaxed each glass's atoms and volume at 0 K. Springs kept the hot anions from pairing. So fast a quench leaves more disorder than a real glass has, and the composition may really crystallise or unmix.", "cell": "Number 2 of 6. One cell's values scatter about the glass's.", "atoms_in_the_cell": {"La": 28, "O": 64, "Zr": 11}, "structure": {"method": "A learned potential's quench, last relaxed in r²SCAN+rVV10 by our DFT code.", "cubic_cell_side_angstrom": 11.731, "positions_angstrom": {"La": [[0.61, 3.9, 1.42], [9.8, 11.47, 10.93], [8.79, 10.95, 2.86], [9.51, 4.12, 4.04], [2.01, 1.6, 10.38], [5.75, 0.71, 10.51], [3.64, 0.36, 7.22], [4.8, 3.76, 7.87], [2.94, 6.76, 1.15], [8.21, 2.54, 1.04], [3.98, 8.86, 9.37], [5.91, 9.05, 1.33], [1.94, 6.76, 7.18], [5.95, 5.54, 3.4], [3.02, 10.57, 0.45], [9.22, 6.82, 1.32], [0.32, 9.71, 5.17], [3.99, 8.81, 4.65], [6.77, 10.94, 6.34], [0.56, 3.23, 7.28], [6.03, 2.18, 4.67], [9.78, 6.28, 7.36], [6.32, 5.28, 10.86], [3.15, 0.36, 3.64], [10.39, 4.45, 10.28], [0.17, 7.79, 10.17], [8.28, 2.48, 8.21], [8.74, 7.95, 4.69]], "O": [[7.88, 0.19, 0.91], [0.63, 1.69, 0.67], [1.64, 9.01, 8.15], [4.18, 10.25, 2.52], [1.37, 4.76, 5.41], [8.98, 10.2, 5.53], [7.37, 6.02, 6.14], [7.31, 7.53, 11.71], [6.24, 1.9, 6.97], [10.64, 11.12, 1.41], [11.22, 11.13, 6.92], [3.86, 1.19, 0.27], [1.14, 7.61, 2.43], [5.12, 11.73, 4.97], [8.28, 10.08, 9.67], [6.15, 7.37, 9.14], [10.91, 0.02, 4.13], [4.21, 1.79, 9.05], [8.22, 6.1, 3.28], [10.61, 6.03, 5.15], [10.46, 8.54, 0.34], [3.13, 2.12, 5.65], [6.33, 8.67, 5.44], [4.62, 4.38, 5.03], [7.87, 8.88, 2.66], [10.97, 5.38, 2.61], [5.15, 10.33, 7.87], [8.77, 0.17, 7.54], [8.12, 8.33, 7.64], [2.61, 3.83, 0.1], [2.09, 5.06, 2.9], [1.44, 2.2, 3.33], [4.21, 2.63, 2.92], [1.68, 7.69, 5.04], [5.0, 5.07, 1.25], [10.66, 8.4, 6.69], [4.14, 8.23, 0.03], [5.25, 10.47, 11.21], [0.26, 0.05, 10.29], [9.41, 6.83, 9.78], [9.06, 2.03, 10.43], [2.51, 10.61, 5.34], [10.23, 2.53, 5.92], [7.35, 3.45, 3.21], [1.34, 10.91, 2.39], [2.76, 10.98, 9.62], [8.09, 0.84, 4.66], [0.11, 5.99, 8.47], [2.47, 6.91, 9.77], [10.29, 2.44, 2.39], [2.52, 4.5, 7.98], [4.63, 7.43, 2.88], [1.41, 8.95, 0.13], [10.64, 8.79, 3.36], [1.45, 1.06, 7.94], [9.98, 4.03, 8.11], [8.67, 4.75, 0.23], [0.72, 3.42, 9.66], [6.87, 4.15, 8.91], [10.86, 9.77, 9.22], [6.08, 2.81, 0.02], [4.27, 4.72, 10.01], [0.54, 5.62, 11.38], [4.26, 7.37, 6.87]], "Zr": [[2.8, 3.66, 4.39], [0.07, 9.25, 1.67], [9.6, 9.88, 7.67], [0.62, 6.25, 3.94], [6.28, 7.39, 7.02], [0.03, 0.92, 2.39], [0.85, 10.87, 8.62], [4.32, 3.12, 0.96], [7.9, 8.16, 9.86], [2.22, 4.95, 9.98], [9.82, 0.61, 5.71]]}}, "density": {"method": "The volume that VASP's r²SCAN+rVV10 gave after the learned potential's quench.", "known_error": "It was 4% from the measured density (root mean square) in 45 oxide glasses and dense films.", "g_per_cm3": 6.09}, "thermal_conductivity": {"method": "Calculated by the harmonic theory of Allen and Feldman, in r²SCAN+rVV10 without spin, by our plane-wave PAW DFT code. That relaxed the cell's atoms again at its volume, to 0.003 eV/Å, and found its force constants by perturbation theory, at 500 eV and Γ. They were interpolated to 4×4×4 wavevectors, with the long-ranged forces of the Born charges. A mode's diffusivity sums its couplings to the others by the heat flux, and we gave that sum's delta function a Gaussian's standard deviation of 0.83 meV, which is four spacings of the lower half of the modes. The modes have Bose–Einstein statistics, and the structure is frozen at every temperature. Anharmonicity, the long free paths of sound waves, any electrons' heat and a film's interfaces are left out.", "known_error": "It usually reads low, and it failed its check on films. For about 55 bulk oxide glasses at room temperature, it gave a median 0.8 of the measured value, and 0.65 to 1.1 for eight in ten. About a quarter of those were measured as diffusivities, which we multiplied by our own heat capacities. For 19 oxide and nitride films the median was 0.8 too, but that range was 0.5 to 1.6, and it predicted the changes between one laboratory's films no better than assuming none. In–Zn and In–Ga–Zn oxides read 0.45 to 0.75, and no oxide of Hf or Zr could be checked. Other temperatures are nearly unchecked, and the cold values can be much lower still, as Si₃N₄'s was at 100 K.", "cautions": ["Some of these results are doubtful; see the notes after them."], "at_300_k_w_per_m_k": 0.766, "along_x_y_and_z_at_300_k_w_per_m_k": [0.779, 0.771, 0.748], "by_temperature_w_per_m_k": {"100 K": 0.429, "150 K": 0.57, "200 K": 0.663, "250 K": 0.724, "300 K": 0.766, "400 K": 0.814, "500 K": 0.84, "600 K": 0.855}, "notes_on_the_results": {"cautions": ["In this cell, some interpolated modes away from Γ are imaginary, and are left out."]}}, "dielectric_response": {"method": "Perturbation theory in r²SCAN+rVV10 by our DFT code, on a shifted 2×2×2 mesh, with the ions' part from the harmonic modes at Γ. One soft mode can dominate that part in a cell.", "known_error": "These weren't themselves checked against measurements. In 356 oxide cells both constants were a median 2% above those of a method in VASP, whose static constant erred by about 25% against measured oxides. That one was 1.6 to 1.8 times too high for five of nine films with much La or Zr, and only 0.4 to 0.6 of the four highest measured constants, those of Nb₂O₅, SrTa₂O₆, LaLuO₃ and a bismuth borate.", "electronic_dielectric_constant": 4.38, "static_dielectric_constant": 27.1, "mean_born_charges_e": {"La": 4.13, "O": -2.63, "Zr": 4.81}}, "run_times": ["r²SCAN+rVV10 relaxation, perturbation theory with a field and Allen–Feldman sums in our DFT code (103 atoms): 668 s on 16 vCPUs (AMD EPYC)."]}